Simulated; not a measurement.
{"formula": "CsAgBaBr4", "space_group": "P2_1/m", "property": "Bader charges", "method": {"name": "r²SCAN+rVV10, with Bader's analysis of the density", "program": "our DFT code", "known_error": "In our tests on over 100 crystals, our DFT code's and VASP's mean charges of an element differed by 0.01 e in the median, and by about 0.3 e at most, in perchlorates, where our DFT code's match a calculation with all the electrons."}, "notes": ["A Bader charge is not an oxidation state: in a salt it's usually smaller, and in an alloy it also counts how the atoms share the space.", "Our own script averages the atoms' charges, and gives any maximum of the density on a bond between two like atoms of a non-metal or metalloid to those atoms.", "The remaining notes are on the crystal's structure and ground state.", "r²SCAN+rVV10 puts Cu's and Ag's filled d levels too high, so such a compound's gap is typically 1 to 2 eV too narrow, and can close."], "structure": {"cell": {"a": 7.306, "b": 7.383, "c": 9.888, "beta": 110.47}, "sites": [["Cs", "2e", 0.2304, 0.25, 0.0562], ["Ag", "2e", 0.7707, 0.25, 0.691], ["Ba", "2e", 0.2391, 0.25, 0.5577], ["Br", "2e", 0.5677, 0.25, 0.409], ["Br", "2e", 0.5903, 0.25, 0.8753], ["Br", "4f", 0.035, 0.5146, 0.7236]], "relaxed_in": "r²SCAN+rVV10", "starting_structure": "a calculated one from the Alexandria database"}, "values": {"mean_charges_e": {"Cs": 0.86, "Ag": 0.39, "Ba": 1.56, "Br": -0.7}, "mean_basin_volumes_Å3": {"Cs": 39.5, "Ag": 22.7, "Ba": 27.8, "Br": 39.7}}, "ground_state": {"method": "r²SCAN+rVV10", "program": "our DFT code", "energy_above_hull_meV_per_atom": 38, "magnetic_order": "none"}, "run_times": {"this_property": ["Our DFT code, r²SCAN+rVV10 single point with Bader charges (14 atoms, 80 k-points): 13 s on 16 vCPUs (Intel Xeon)."]}}